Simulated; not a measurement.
{"material": "amorphous Si₀.₆Zr₀.₄O₁.₇₁N₀.₁₉ on GaN", "family": "amorphous insulators on GaN and silicon carbide", "design": {"channel": "GaN", "host": "Si", "guest": "Zr", "share": 0.4, "nitrogen": 0.1}, "what": "one periodic stack of amorphous Si₀.₆Zr₀.₄O₁.₇₁N₀.₁₉ and GaN(0001), with two interfaces", "formula": "Ga120Zr16H18N128O77Si24", "method": "Quenched from the melt with the learned potential PET-MAD, and partly relaxed in r²SCAN with the channel's inner planes held. The barriers use this stack's line-up, HSE06 edges for the channel, and dielectric-dependent PBE0 edges for the vibrating glass. The channel is two mirrored halves, whose backs are capped with hydrogen and face each other across a gap.", "check_against_measurements": {"summary": "Barriers for holes were compared with 18 photoemission values from three groups, mostly of simple oxides on GaN. A change of insulator within one group's values was 0.63 eV off, against 1.03 eV for predicting no change, but among the metal oxides alone it was hardly better than predicting no change. Barriers for electrons failed the same check (1.6 eV off, no better than no change), and oxynitrides, the interface's own dipole and the other properties are unchecked.", "properties": {"barrier for holes": {"bar": "missed, with an error in a change of 0.63 eV, where 0.5 was allowed and predicting no change gives 1.03", "least_change_taken_as_resolved": "0.65 eV"}}, "failed": {"barrier for electrons": "an error in a change of 1.63 eV, against a bar of 0.50 and 1.60 for predicting no change"}}, "known_limit": "Against 12 measured cases on GaN and SiC, ten of this method's conduction edges were within about 0.8 eV, as often high as low. MgO's was about 3 eV too low, and that of an oxide of Al and Ti 1.5 eV too high. So a change in the barrier for electrons between insulators was no better than predicting none.", "caveats": ["By our own rule, a cell is partly crystallised if its cations' strongest Bragg peak is over half a perfect crystal's. Glassy ones have 0.15 to 0.4 of it, and some lie between.", "The hybrid's gaps of these glasses can miss those of real films by about 2 eV either way. Silica's is 9.9 eV against a measured 8.9 (Afanas'ev and Stesmans, 2000), and MgO's barriers on GaN are 2.3 eV for holes and 0.1 for electrons, against a measured 1.2 and 2.8 (Supardan and colleagues, 2019)."], "against_photoemission": "This very pair wasn't compared. In the check's SiO₂ on GaN, the barrier for holes is within 0.1 eV of the median of 2 series of measurements (whose values span 1.2 eV). Nitrogen moves the valence edge, and this design may miss by another amount.", "quench_ps": 13.8, "partly_crystallised": false, "strongest_bragg_peak_of_the_cations": 0.225, "barriers_ev": {"electrons": 2.281, "holes": 1.197}, "r2scan_gap_at_one_k_point_ev": 1.729, "largest_force_left_ev_angstrom": 0.095, "structure_from_learned_potential": {"lattice_angstrom": [[9.567, 5.524, 0.0], [-9.567, 5.524, 0.0], [0.0, 0.0, 47.594]], "sites_fractional": [["Ga", 0.9939, 0.495, 0.5924], ["Ga", 0.163, 0.8288, 0.5903], ["Ga", 0.0018, 0.0047, 0.5916], ["Ga", 0.1741, 0.3361, 0.5924], ["Ga", 0.3306, 0.6645, 0.5892], ["Ga", 0.3258, 0.158, 0.5878], ["Ga", 0.4975, 0.5018, 0.5866], ["Ga", 0.667, 0.8357, 0.5883], ["Ga", 0.4915, 0.9945, 0.5904], ["Ga", 0.6603, 0.3271, 0.5855], ["Ga", 0.8263, 0.6668, 0.5875], ["Ga", 0.8335, 0.1655, 0.5903], ["N", 0.1595, 0.6602, 0.5767], ["N", 0.3265, 0.9923, 0.5748], ["N", 0.1663, 0.1696, 0.5757], ["N", 0.3308, 0.4999, 0.5751], ["N", 0.4979, 0.833, 0.5762], ["N", 0.4956, 0.3303, 0.5763], ["N", 0.6646, 0.6675, 0.5737], ["N", 0.8352, 0.0022, 0.5763], ["N", 0.6614, 0.1614, 0.5763], ["N", 0.828, 0.4974, 0.5765], ["N", 0.9974, 0.8336, 0.5773], ["N", 0.0035, 0.3343, 0.5782], ["Ga", 0.1655, 0.6657, 0.5356], ["Ga", 0.3324, 0.9984, 0.5346], ["Ga", 0.166, 0.1675, 0.5352], ["Ga", 0.3316, 0.4995, 0.5347], ["Ga", 0.4996, 0.8332, 0.5352], ["Ga", 0.4987, 0.3328, 0.5344], ["Ga", 0.6667, 0.6673, 0.5338], ["Ga", 0.8344, 0.0006, 0.5353], ["Ga", 0.666, 0.1645, 0.5348], ["Ga", 0.8342, 0.5004, 0.5347], ["Ga", 0.0008, 0.8348, 0.5356], ["Ga", 0.0016, 0.3341, 0.5363], ["N", 0.0, 0.5, 0.5215], ["N", 0.1667, 0.8333, 0.5215], ["N", 0.0, 0.0, 0.5215], ["N", 0.1667, 0.3333, 0.5215], ["N", 0.3333, 0.6667, 0.5215], ["N", 0.3333, 0.1667, 0.5215], ["N", 0.5, 0.5, 0.5215], ["N", 0.6667, 0.8333, 0.5215], ["N", 0.5, 0.0, 0.5215], ["N", 0.6667, 0.3333, 0.5215], ["N", 0.8333, 0.6667, 0.5215], ["N", 0.8333, 0.1667, 0.5215], ["Ga", 0.0, 0.5, 0.4804], ["Ga", 0.1667, 0.8333, 0.4804], ["Ga", 0.0, 0.0, 0.4804], ["Ga", 0.1667, 0.3333, 0.4804], ["Ga", 0.3333, 0.6667, 0.4804], ["Ga", 0.3333, 0.1667, 0.4804], ["Ga", 0.5, 0.5, 0.4804], ["Ga", 0.6667, 0.8333, 0.4804], ["Ga", 0.5, 0.0, 0.4804], ["Ga", 0.6667, 0.3333, 0.4804], ["Ga", 0.8333, 0.6667, 0.4804], ["Ga", 0.8333, 0.1667, 0.4804], ["N", 0.1667, 0.6667, 0.4669], ["N", 0.3333, 1.0, 0.4669], ["N", 0.1667, 0.1667, 0.4669], ["N", 0.3333, 0.5, 0.4669], ["N", 0.5, 0.8333, 0.4669], ["N", 0.5, 0.3333, 0.4669], ["N", 0.6667, 0.6667, 0.4669], ["N", 0.8333, 1.0, 0.4669], ["N", 0.6667, 0.1667, 0.4669], ["N", 0.8333, 0.5, 0.4669], ["N", 0.0, 0.8333, 0.4669], ["N", 1.0, 0.3333, 0.4669], ["Ga", 0.1667, 0.6667, 0.4258], ["Ga", 0.3333, 1.0, 0.4258], ["Ga", 0.1667, 0.1667, 0.4258], ["Ga", 0.3333, 0.5, 0.4258], ["Ga", 0.5, 0.8333, 0.4258], ["Ga", 0.5, 0.3333, 0.4258], ["Ga", 0.6667, 0.6667, 0.4258], ["Ga", 0.8333, 1.0, 0.4258], ["Ga", 0.6667, 0.1667, 0.4258], ["Ga", 0.8333, 0.5, 0.4258], ["Ga", 0.0, 0.8333, 0.4258], ["Ga", 1.0, 0.3333, 0.4258], ["N", 0.0, 0.5, 0.4124], ["N", 0.1667, 0.8333, 0.4124], ["N", 0.0, 0.0, 0.4124], ["N", 0.1667, 0.3333, 0.4124], ["N", 0.3333, 0.6667, 0.4124], ["N", 0.3333, 0.1667, 0.4124], ["N", 0.5, 0.5, 0.4124], ["N", 0.6667, 0.8333, 0.4124], ["N", 0.5, 0.0, 0.4124], ["N", 0.6667, 0.3333, 0.4124], ["N", 0.8333, 0.6667, 0.4124], ["N", 0.8333, 0.1667, 0.4124], ["Ga", 0.0, 0.5, 0.3712], ["Ga", 0.1667, 0.8333, 0.3712], ["Ga", 0.0, 0.0, 0.3712], ["Ga", 0.1667, 0.3333, 0.3712], ["Ga", 0.3333, 0.6667, 0.3712], ["Ga", 0.3333, 0.1667, 0.3712], ["Ga", 0.5, 0.5, 0.3712], ["Ga", 0.6667, 0.8333, 0.3712], ["Ga", 0.5, 0.0, 0.3712], ["Ga", 0.6667, 0.3333, 0.3712], ["Ga", 0.8333, 0.6667, 0.3712], ["Ga", 0.8333, 0.1667, 0.3712], ["N", 0.1667, 0.6667, 0.3578], ["N", 0.3333, 1.0, 0.3578], ["N", 0.1667, 0.1667, 0.3578], ["N", 0.3333, 0.5, 0.3578], ["N", 0.5, 0.8333, 0.3578], ["N", 0.5, 0.3333, 0.3578], ["N", 0.6667, 0.6667, 0.3578], ["N", 0.8333, 1.0, 0.3578], ["N", 0.6667, 0.1667, 0.3578], ["N", 0.8333, 0.5, 0.3578], ["N", 0.0, 0.8333, 0.3578], ["N", 1.0, 0.3333, 0.3578], ["H", 0.3333, 1.0, 0.3364], ["H", 0.1667, 0.1667, 0.3364], ["H", 0.3333, 0.5, 0.3364], ["H", 0.5, 0.8333, 0.3364], ["H", 0.6667, 0.6667, 0.3364], ["H", 0.6667, 0.1667, 0.3364], ["H", 0.8333, 0.5, 0.3364], ["H", 0.0, 0.8333, 0.3364], ["H", 1.0, 0.3333, 0.3364], ["Ga", 0.0032, 0.5013, 0.9992], ["Ga", 0.1733, 0.8425, 0.9975], ["Ga", 0.0006, 0.0013, 0.9981], ["Ga", 0.1659, 0.3271, 0.9998], ["Ga", 0.3349, 0.6639, 0.9996], ["Ga", 0.3384, 0.169, 0.0048], ["Ga", 0.504, 0.4996, 0.9991], ["Ga", 0.6667, 0.8292, 0.9992], ["Ga", 0.5131, 0.0031, 0.0034], ["Ga", 0.6699, 0.3344, 0.0013], ["Ga", 0.8342, 0.6624, 0.0003], ["Ga", 0.8174, 0.1565, 0.0024], ["N", 0.1712, 0.6718, 0.0118], ["N", 0.3417, 0.9995, 0.0143], ["N", 0.1647, 0.1635, 0.0144], ["N", 0.333, 0.4964, 0.0128], ["N", 0.4998, 0.8289, 0.0134], ["N", 0.5074, 0.3401, 0.0144], ["N", 0.6686, 0.6657, 0.0138], ["N", 0.8309, 0.9964, 0.0126], ["N", 0.6675, 0.1738, 0.0176], ["N", 0.8388, 0.4975, 0.0142], ["N", 0.0016, 0.8346, 0.0117], ["N", 0.9949, 0.3263, 0.0116], ["Ga", 0.1676, 0.6682, 0.0536], ["Ga", 0.3338, 0.9987, 0.055], ["Ga", 0.1651, 0.166, 0.0549], ["Ga", 0.3338, 0.4995, 0.0542], ["Ga", 0.5, 0.832, 0.0547], ["Ga", 0.5022, 0.3356, 0.0551], ["Ga", 0.667, 0.6664, 0.0543], ["Ga", 0.8332, 0.9988, 0.0542], ["Ga", 0.667, 0.1682, 0.0569], ["Ga", 0.8342, 0.4995, 0.0547], ["Ga", 0.0005, 0.8337, 0.0535], ["Ga", 0.9994, 0.3328, 0.0539], ["N", 0.0, 0.5, 0.068], ["N", 0.1667, 0.8333, 0.068], ["N", 0.0, 0.0, 0.068], ["N", 0.1667, 0.3333, 0.068], ["N", 0.3333, 0.6667, 0.068], ["N", 0.3333, 0.1667, 0.068], ["N", 0.5, 0.5, 0.068], ["N", 0.6667, 0.8333, 0.068], ["N", 0.5, 0.0, 0.068], ["N", 0.6667, 0.3333, 0.068], ["N", 0.8333, 0.6667, 0.068], ["N", 0.8333, 0.1667, 0.068], ["Ga", 0.0, 0.5, 0.1091], ["Ga", 0.1667, 0.8333, 0.1091], ["Ga", 0.0, 0.0, 0.1091], ["Ga", 0.1667, 0.3333, 0.1091], ["Ga", 0.3333, 0.6667, 0.1091], ["Ga", 0.3333, 0.1667, 0.1091], ["Ga", 0.5, 0.5, 0.1091], ["Ga", 0.6667, 0.8333, 0.1091], ["Ga", 0.5, 0.0, 0.1091], ["Ga", 0.6667, 0.3333, 0.1091], ["Ga", 0.8333, 0.6667, 0.1091], ["Ga", 0.8333, 0.1667, 0.1091], ["N", 0.1667, 0.6667, 0.1226], ["N", 0.3333, 1.0, 0.1226], ["N", 0.1667, 0.1667, 0.1226], ["N", 0.3333, 0.5, 0.1226], ["N", 0.5, 0.8333, 0.1226], ["N", 0.5, 0.3333, 0.1226], ["N", 0.6667, 0.6667, 0.1226], ["N", 0.8333, 1.0, 0.1226], ["N", 0.6667, 0.1667, 0.1226], ["N", 0.8333, 0.5, 0.1226], ["N", 0.0, 0.8333, 0.1226], ["N", 1.0, 0.3333, 0.1226], ["Ga", 0.1667, 0.6667, 0.1637], ["Ga", 0.3333, 1.0, 0.1637], ["Ga", 0.1667, 0.1667, 0.1637], ["Ga", 0.3333, 0.5, 0.1637], ["Ga", 0.5, 0.8333, 0.1637], ["Ga", 0.5, 0.3333, 0.1637], ["Ga", 0.6667, 0.6667, 0.1637], ["Ga", 0.8333, 1.0, 0.1637], ["Ga", 0.6667, 0.1667, 0.1637], ["Ga", 0.8333, 0.5, 0.1637], ["Ga", 0.0, 0.8333, 0.1637], ["Ga", 1.0, 0.3333, 0.1637], ["N", 0.0, 0.5, 0.1772], ["N", 0.1667, 0.8333, 0.1772], ["N", 0.0, 0.0, 0.1772], ["N", 0.1667, 0.3333, 0.1772], ["N", 0.3333, 0.6667, 0.1772], ["N", 0.3333, 0.1667, 0.1772], ["N", 0.5, 0.5, 0.1772], ["N", 0.6667, 0.8333, 0.1772], ["N", 0.5, 0.0, 0.1772], ["N", 0.6667, 0.3333, 0.1772], ["N", 0.8333, 0.6667, 0.1772], ["N", 0.8333, 0.1667, 0.1772], ["Ga", 0.0, 0.5, 0.2183], ["Ga", 0.1667, 0.8333, 0.2183], ["Ga", 0.0, 0.0, 0.2183], ["Ga", 0.1667, 0.3333, 0.2183], ["Ga", 0.3333, 0.6667, 0.2183], ["Ga", 0.3333, 0.1667, 0.2183], ["Ga", 0.5, 0.5, 0.2183], ["Ga", 0.6667, 0.8333, 0.2183], ["Ga", 0.5, 0.0, 0.2183], ["Ga", 0.6667, 0.3333, 0.2183], ["Ga", 0.8333, 0.6667, 0.2183], ["Ga", 0.8333, 0.1667, 0.2183], ["N", 0.1667, 0.6667, 0.2317], ["N", 0.3333, 1.0, 0.2317], ["N", 0.1667, 0.1667, 0.2317], ["N", 0.3333, 0.5, 0.2317], ["N", 0.5, 0.8333, 0.2317], ["N", 0.5, 0.3333, 0.2317], ["N", 0.6667, 0.6667, 0.2317], ["N", 0.8333, 1.0, 0.2317], ["N", 0.6667, 0.1667, 0.2317], ["N", 0.8333, 0.5, 0.2317], ["N", 0.0, 0.8333, 0.2317], ["N", 1.0, 0.3333, 0.2317], ["H", 0.3333, 1.0, 0.2532], ["H", 0.1667, 0.1667, 0.2532], ["H", 0.3333, 0.5, 0.2532], ["H", 0.5, 0.8333, 0.2532], ["H", 0.6667, 0.6667, 0.2532], ["H", 0.6667, 0.1667, 0.2532], ["H", 0.8333, 0.5, 0.2532], ["H", 0.0, 0.8333, 0.2532], ["H", 1.0, 0.3333, 0.2532], ["N", 0.2502, 0.1131, 0.9197], ["Zr", 0.8487, 0.2933, 0.8974], ["Zr", 0.9603, 0.6702, 0.6525], ["O", 0.8597, 0.9288, 0.7114], ["Si", 0.7563, 0.3862, 0.8353], ["O", 0.3325, 0.2317, 0.8694], ["O", 0.905, 0.5196, 0.7197], ["O", 0.9135, 0.4379, 0.7802], ["O", 0.3568, 0.2489, 0.7401], ["O", 0.7961, 0.6636, 0.6275], ["O", 0.4036, 0.6858, 0.7838], ["O", 0.3714, 0.9966, 0.6728], ["O", 0.5181, 0.6706, 0.9133], ["Si", 0.1768, 0.202, 0.8615], ["Si", 0.204, 0.0239, 0.817], ["O", 0.0754, 0.9353, 0.7942], ["Si", 0.9959, 0.9157, 0.7028], ["O", 0.7565, 0.8733, 0.8864], ["Zr", 0.8848, 0.9724, 0.8555], ["Zr", 0.7666, 0.7704, 0.7384], ["N", 0.9177, 0.6734, 0.7862], ["Zr", 0.0984, 0.1667, 0.9308], ["O", 0.2267, 0.5772, 0.8978], ["O", 0.1718, 0.331, 0.9604], ["O", 0.8188, 0.8496, 0.7778], ["O", 0.9527, 0.8102, 0.6763], ["O", 0.7037, 0.152, 0.9201], ["Si", 0.3048, 0.0515, 0.947], ["O", 0.7495, 0.2259, 0.7523], ["O", 0.5922, 0.646, 0.6692], ["Si", 0.6862, 0.1259, 0.8336], ["Si", 0.6622, 0.7111, 0.8953], ["Si", 0.2036, 0.4071, 0.7147], ["O", 0.5193, 0.5206, 0.9591], ["O", 0.3664, 0.6935, 0.6795], ["O", 0.6501, 0.056, 0.9719], ["O", 0.8184, 0.1843, 0.6275], ["N", 0.8001, 0.2183, 0.6961], ["O", 0.2597, 0.9301, 0.7289], ["Si", 0.4183, 0.6688, 0.7492], ["Zr", 0.3611, 0.1309, 0.7082], ["Si", 0.659, 0.6773, 0.6383], ["N", 0.2528, 0.9221, 0.8326], ["O", 0.8472, 0.4495, 0.9117], ["O", 0.3466, 0.4271, 0.7948], ["Si", 0.9704, 0.2575, 0.6991], ["Zr", 0.3435, 0.8346, 0.8148], ["Si", 0.6816, 0.2047, 0.7207], ["O", 0.363, 0.6258, 0.8357], ["N", 0.0829, 0.442, 0.6992], ["O", 0.4501, 0.0476, 0.9407], ["O", 0.9954, 0.831, 0.7322], ["O", 0.2315, 0.3572, 0.6305], ["N", 0.7084, 0.2545, 0.8108], ["O", 0.3482, 0.1828, 0.9677], ["O", 0.5784, 0.6189, 0.8118], ["Zr", 0.1174, 0.7937, 0.7598], ["Zr", 0.3306, 0.5221, 0.875], ["O", 0.3152, 0.1263, 0.6255], ["O", 0.1437, 0.6587, 0.738], ["Si", 0.9057, 0.8081, 0.7986], ["O", 0.6795, 0.8215, 0.626], ["O", 0.0435, 0.1105, 0.8836], ["O", 0.1444, 0.0539, 0.6951], ["O", 0.9972, 0.0369, 0.9601], ["Zr", 0.3819, 0.5474, 0.658], ["O", 0.5305, 0.3389, 0.9111], ["Si", 0.76, 0.4889, 0.7053], ["Zr", 0.4298, 0.319, 0.7765], ["Zr", 0.7912, 0.2989, 0.6534], ["Si", 0.5115, 0.6578, 0.9485], ["O", 0.3281, 0.1599, 0.8018], ["O", 0.2971, 0.5162, 0.7389], ["O", 0.1857, 0.3495, 0.8555], ["O", 0.8121, 0.0953, 0.843], ["O", 0.1107, 0.6829, 0.6816], ["O", 0.5463, 0.981, 0.83], ["Zr", 0.307, 0.7992, 0.6558], ["Zr", 0.1683, 0.1789, 0.6553], ["O", 0.1109, 0.083, 0.8365], ["O", 0.6408, 0.3269, 0.7117], ["O", 0.9208, 0.5058, 0.8326], ["O", 0.8064, 0.6002, 0.9647], ["O", 0.7964, 0.4925, 0.6719], ["O", 0.326, 0.6607, 0.6278], ["Si", 0.6797, 0.6279, 0.8368], ["O", 0.6777, 0.477, 0.8389], ["O", 0.7209, 0.5958, 0.7183], ["O", 0.5647, 0.6781, 0.7457], ["O", 0.5187, 0.54, 0.6242], ["O", 0.3572, 0.6368, 0.9586], ["O", 0.0392, 0.0432, 0.6286], ["O", 0.139, 0.7837, 0.6289], ["O", 0.1453, 0.6713, 0.7982], ["Si", 0.4021, 0.933, 0.7408], ["O", 0.5963, 0.2382, 0.6404], ["O", 0.4279, 0.8046, 0.7348], ["O", 0.7474, 0.6507, 0.91], ["O", 0.1963, 0.9001, 0.9605], ["O", 0.6339, 0.3737, 0.7736], ["O", 0.3904, 0.2217, 0.6703], ["Si", 0.0649, 0.5769, 0.7095], ["O", 0.0737, 0.2513, 0.7249], ["Zr", 0.1637, 0.4849, 0.9371], ["Si", 0.4165, 0.5826, 0.8069], ["Si", 0.369, 0.2648, 0.9035], ["O", 0.5887, 0.624, 0.8658], ["O", 0.304, 0.3735, 0.9079], ["Si", 0.4291, 0.1177, 0.6468], ["O", 0.0147, 0.2998, 0.9163], ["O", 0.0108, 0.1983, 0.6719], ["O", 0.2966, 0.397, 0.689], ["O", 0.6368, 0.7975, 0.9613], ["O", 0.443, 0.9784, 0.6278], ["O", 0.3463, 0.91, 0.7744], ["O", 0.7252, 0.2623, 0.8601], ["Si", 0.7482, 0.3225, 0.7772], ["Si", 0.6141, 0.1388, 0.9478], ["N", 0.8354, 0.7858, 0.8332], ["Zr", 0.7064, 0.4833, 0.9336], ["Si", 0.9775, 0.5739, 0.8006], ["O", 0.9377, 0.4813, 0.6302], ["N", 0.5162, 0.0781, 0.7252], ["O", 0.0469, 0.5162, 0.9615], ["O", 0.6623, 0.2961, 0.9613]]}, "structure_after_r2scan": {"lattice_angstrom": [[9.567, 5.524, 0.0], [-9.567, 5.524, 0.0], [0.0, 0.0, 47.594]], "sites_fractional": [["Ga", 0.9923, 0.4949, 0.5919], ["Ga", 0.1625, 0.829, 0.59], ["Ga", 0.0002, 0.004, 0.5912], ["Ga", 0.1736, 0.3366, 0.592], ["Ga", 0.33, 0.6647, 0.589], ["Ga", 0.3241, 0.1583, 0.5874], ["Ga", 0.4969, 0.501, 0.5866], ["Ga", 0.6661, 0.8353, 0.588], ["Ga", 0.4924, 0.9952, 0.5896], ["Ga", 0.6529, 0.3204, 0.5909], ["Ga", 0.8246, 0.6643, 0.5874], ["Ga", 0.8316, 0.1657, 0.5898], ["N", 0.1587, 0.6603, 0.5765], ["N", 0.3258, 0.9925, 0.5747], ["N", 0.1646, 0.1693, 0.5755], ["N", 0.3309, 0.5005, 0.5751], ["N", 0.4972, 0.8326, 0.5759], ["N", 0.4946, 0.3296, 0.5766], ["N", 0.664, 0.6672, 0.5736], ["N", 0.8341, 0.0022, 0.5761], ["N", 0.6607, 0.162, 0.5762], ["N", 0.8226, 0.4924, 0.5775], ["N", 0.9961, 0.8323, 0.5771], ["N", 0.0029, 0.3344, 0.5779], ["Ga", 0.1653, 0.6656, 0.5355], ["Ga", 0.3323, 0.9984, 0.5345], ["Ga", 0.166, 0.1677, 0.5351], ["Ga", 0.3319, 0.4997, 0.5347], ["Ga", 0.4996, 0.8334, 0.5351], ["Ga", 0.5, 0.3328, 0.535], ["Ga", 0.6666, 0.6672, 0.5338], ["Ga", 0.8343, 0.0008, 0.5353], ["Ga", 0.6658, 0.166, 0.5352], ["Ga", 0.8319, 0.4983, 0.5356], ["Ga", 0.0004, 0.8344, 0.5356], ["Ga", 0.0016, 0.3341, 0.5362], ["N", 0.0, 0.5, 0.5215], ["N", 0.1667, 0.8333, 0.5215], ["N", 0.0, 0.0, 0.5215], ["N", 0.1667, 0.3333, 0.5215], ["N", 0.3333, 0.6667, 0.5215], ["N", 0.3333, 0.1667, 0.5215], ["N", 0.5, 0.5, 0.5215], ["N", 0.6667, 0.8333, 0.5215], ["N", 0.5, 0.0, 0.5215], ["N", 0.6667, 0.3333, 0.5215], ["N", 0.8333, 0.6667, 0.5215], ["N", 0.8333, 0.1667, 0.5215], ["Ga", 0.0, 0.5, 0.4804], ["Ga", 0.1667, 0.8333, 0.4804], ["Ga", 0.0, 0.0, 0.4804], ["Ga", 0.1667, 0.3333, 0.4804], ["Ga", 0.3333, 0.6667, 0.4804], ["Ga", 0.3333, 0.1667, 0.4804], ["Ga", 0.5, 0.5, 0.4804], ["Ga", 0.6667, 0.8333, 0.4804], ["Ga", 0.5, 0.0, 0.4804], ["Ga", 0.6667, 0.3333, 0.4804], ["Ga", 0.8333, 0.6667, 0.4804], ["Ga", 0.8333, 0.1667, 0.4804], ["N", 0.1667, 0.6667, 0.4669], ["N", 0.3333, 1.0, 0.4669], ["N", 0.1667, 0.1667, 0.4669], ["N", 0.3333, 0.5, 0.4669], ["N", 0.5, 0.8333, 0.4669], ["N", 0.5, 0.3333, 0.4669], ["N", 0.6667, 0.6667, 0.4669], ["N", 0.8333, 1.0, 0.4669], ["N", 0.6667, 0.1667, 0.4669], ["N", 0.8333, 0.5, 0.4669], ["N", 0.0, 0.8333, 0.4669], ["N", 1.0, 0.3333, 0.4669], ["Ga", 0.1667, 0.6667, 0.4258], ["Ga", 0.3333, 1.0, 0.4258], ["Ga", 0.1667, 0.1667, 0.4258], ["Ga", 0.3333, 0.5, 0.4258], ["Ga", 0.5, 0.8333, 0.4258], ["Ga", 0.5, 0.3333, 0.4258], ["Ga", 0.6667, 0.6667, 0.4258], ["Ga", 0.8333, 1.0, 0.4258], ["Ga", 0.6667, 0.1667, 0.4258], ["Ga", 0.8333, 0.5, 0.4258], ["Ga", 0.0, 0.8333, 0.4258], ["Ga", 1.0, 0.3333, 0.4258], ["N", 0.0, 0.5, 0.4124], ["N", 0.1667, 0.8333, 0.4124], ["N", 0.0, 0.0, 0.4124], ["N", 0.1667, 0.3333, 0.4124], ["N", 0.3333, 0.6667, 0.4124], ["N", 0.3333, 0.1667, 0.4124], ["N", 0.5, 0.5, 0.4124], ["N", 0.6667, 0.8333, 0.4124], ["N", 0.5, 0.0, 0.4124], ["N", 0.6667, 0.3333, 0.4124], ["N", 0.8333, 0.6667, 0.4124], ["N", 0.8333, 0.1667, 0.4124], ["Ga", 0.0, 0.5, 0.3712], ["Ga", 0.1667, 0.8333, 0.3712], ["Ga", 0.0, 0.0, 0.3712], ["Ga", 0.1667, 0.3333, 0.3712], ["Ga", 0.3333, 0.6667, 0.3712], ["Ga", 0.3333, 0.1667, 0.3712], ["Ga", 0.5, 0.5, 0.3712], ["Ga", 0.6667, 0.8333, 0.3712], ["Ga", 0.5, 0.0, 0.3712], ["Ga", 0.6667, 0.3333, 0.3712], ["Ga", 0.8333, 0.6667, 0.3712], ["Ga", 0.8333, 0.1667, 0.3712], ["N", 0.1667, 0.6667, 0.3578], ["N", 0.3333, 1.0, 0.3578], ["N", 0.1667, 0.1667, 0.3578], ["N", 0.3333, 0.5, 0.3578], ["N", 0.5, 0.8333, 0.3578], ["N", 0.5, 0.3333, 0.3578], ["N", 0.6667, 0.6667, 0.3578], ["N", 0.8333, 1.0, 0.3578], ["N", 0.6667, 0.1667, 0.3578], ["N", 0.8333, 0.5, 0.3578], ["N", 0.0, 0.8333, 0.3578], ["N", 1.0, 0.3333, 0.3578], ["H", 0.3333, 1.0, 0.3364], ["H", 0.1667, 0.1667, 0.3364], ["H", 0.3333, 0.5, 0.3364], ["H", 0.5, 0.8333, 0.3364], ["H", 0.6667, 0.6667, 0.3364], ["H", 0.6667, 0.1667, 0.3364], ["H", 0.8333, 0.5, 0.3364], ["H", 0.0, 0.8333, 0.3364], ["H", 1.0, 0.3333, 0.3364], ["Ga", 0.0048, 0.5029, 0.9985], ["Ga", 0.1748, 0.8453, 0.9974], ["Ga", 0.0014, 0.0029, 0.9979], ["Ga", 0.1669, 0.3286, 0.9993], ["Ga", 0.336, 0.6656, 0.9992], ["Ga", 0.3401, 0.1715, 0.0047], ["Ga", 0.5051, 0.5016, 0.9989], ["Ga", 0.6685, 0.8313, 0.9991], ["Ga", 0.5149, 0.0057, 0.0032], ["Ga", 0.671, 0.3361, 0.001], ["Ga", 0.8355, 0.6642, 0.9999], ["Ga", 0.8181, 0.158, 0.0015], ["N", 0.1727, 0.674, 0.0115], ["N", 0.3434, 0.0018, 0.0143], ["N", 0.1662, 0.1653, 0.0142], ["N", 0.3341, 0.4982, 0.0125], ["N", 0.5012, 0.8312, 0.0132], ["N", 0.5093, 0.3429, 0.0145], ["N", 0.6698, 0.6674, 0.0136], ["N", 0.8323, 0.9985, 0.0126], ["N", 0.6686, 0.1756, 0.0175], ["N", 0.8401, 0.4991, 0.0138], ["N", 0.0029, 0.8363, 0.0117], ["N", 0.996, 0.3277, 0.0114], ["Ga", 0.1677, 0.6684, 0.0535], ["Ga", 0.3341, 0.999, 0.055], ["Ga", 0.1651, 0.1663, 0.0548], ["Ga", 0.3338, 0.4995, 0.054], ["Ga", 0.4999, 0.8322, 0.0546], ["Ga", 0.5027, 0.3362, 0.0551], ["Ga", 0.6671, 0.6665, 0.0542], ["Ga", 0.8334, 0.9993, 0.0541], ["Ga", 0.6671, 0.1685, 0.0568], ["Ga", 0.8344, 0.4997, 0.0545], ["Ga", 0.0004, 0.8339, 0.0534], ["Ga", 0.9992, 0.3328, 0.0536], ["N", 0.0, 0.5, 0.068], ["N", 0.1667, 0.8333, 0.068], ["N", 0.0, 0.0, 0.068], ["N", 0.1667, 0.3333, 0.068], ["N", 0.3333, 0.6667, 0.068], ["N", 0.3333, 0.1667, 0.068], ["N", 0.5, 0.5, 0.068], ["N", 0.6667, 0.8333, 0.068], ["N", 0.5, 0.0, 0.068], ["N", 0.6667, 0.3333, 0.068], ["N", 0.8333, 0.6667, 0.068], ["N", 0.8333, 0.1667, 0.068], ["Ga", 0.0, 0.5, 0.1091], ["Ga", 0.1667, 0.8333, 0.1091], ["Ga", 0.0, 0.0, 0.1091], ["Ga", 0.1667, 0.3333, 0.1091], ["Ga", 0.3333, 0.6667, 0.1091], ["Ga", 0.3333, 0.1667, 0.1091], ["Ga", 0.5, 0.5, 0.1091], ["Ga", 0.6667, 0.8333, 0.1091], ["Ga", 0.5, 0.0, 0.1091], ["Ga", 0.6667, 0.3333, 0.1091], ["Ga", 0.8333, 0.6667, 0.1091], ["Ga", 0.8333, 0.1667, 0.1091], ["N", 0.1667, 0.6667, 0.1226], ["N", 0.3333, 1.0, 0.1226], ["N", 0.1667, 0.1667, 0.1226], ["N", 0.3333, 0.5, 0.1226], ["N", 0.5, 0.8333, 0.1226], ["N", 0.5, 0.3333, 0.1226], ["N", 0.6667, 0.6667, 0.1226], ["N", 0.8333, 1.0, 0.1226], ["N", 0.6667, 0.1667, 0.1226], ["N", 0.8333, 0.5, 0.1226], ["N", 0.0, 0.8333, 0.1226], ["N", 1.0, 0.3333, 0.1226], ["Ga", 0.1667, 0.6667, 0.1637], ["Ga", 0.3333, 1.0, 0.1637], ["Ga", 0.1667, 0.1667, 0.1637], ["Ga", 0.3333, 0.5, 0.1637], ["Ga", 0.5, 0.8333, 0.1637], ["Ga", 0.5, 0.3333, 0.1637], ["Ga", 0.6667, 0.6667, 0.1637], ["Ga", 0.8333, 1.0, 0.1637], ["Ga", 0.6667, 0.1667, 0.1637], ["Ga", 0.8333, 0.5, 0.1637], ["Ga", 0.0, 0.8333, 0.1637], ["Ga", 1.0, 0.3333, 0.1637], ["N", 0.0, 0.5, 0.1772], ["N", 0.1667, 0.8333, 0.1772], ["N", 0.0, 0.0, 0.1772], ["N", 0.1667, 0.3333, 0.1772], ["N", 0.3333, 0.6667, 0.1772], ["N", 0.3333, 0.1667, 0.1772], ["N", 0.5, 0.5, 0.1772], ["N", 0.6667, 0.8333, 0.1772], ["N", 0.5, 0.0, 0.1772], ["N", 0.6667, 0.3333, 0.1772], ["N", 0.8333, 0.6667, 0.1772], ["N", 0.8333, 0.1667, 0.1772], ["Ga", 0.0, 0.5, 0.2183], ["Ga", 0.1667, 0.8333, 0.2183], ["Ga", 0.0, 0.0, 0.2183], ["Ga", 0.1667, 0.3333, 0.2183], ["Ga", 0.3333, 0.6667, 0.2183], ["Ga", 0.3333, 0.1667, 0.2183], ["Ga", 0.5, 0.5, 0.2183], ["Ga", 0.6667, 0.8333, 0.2183], ["Ga", 0.5, 0.0, 0.2183], ["Ga", 0.6667, 0.3333, 0.2183], ["Ga", 0.8333, 0.6667, 0.2183], ["Ga", 0.8333, 0.1667, 0.2183], ["N", 0.1667, 0.6667, 0.2317], ["N", 0.3333, 1.0, 0.2317], ["N", 0.1667, 0.1667, 0.2317], ["N", 0.3333, 0.5, 0.2317], ["N", 0.5, 0.8333, 0.2317], ["N", 0.5, 0.3333, 0.2317], ["N", 0.6667, 0.6667, 0.2317], ["N", 0.8333, 1.0, 0.2317], ["N", 0.6667, 0.1667, 0.2317], ["N", 0.8333, 0.5, 0.2317], ["N", 0.0, 0.8333, 0.2317], ["N", 1.0, 0.3333, 0.2317], ["H", 0.3333, 1.0, 0.2532], ["H", 0.1667, 0.1667, 0.2532], ["H", 0.3333, 0.5, 0.2532], ["H", 0.5, 0.8333, 0.2532], ["H", 0.6667, 0.6667, 0.2532], ["H", 0.6667, 0.1667, 0.2532], ["H", 0.8333, 0.5, 0.2532], ["H", 0.0, 0.8333, 0.2532], ["H", 1.0, 0.3333, 0.2532], ["N", 0.2548, 0.1204, 0.9201], ["Zr", 0.8509, 0.2962, 0.8966], ["Zr", 0.9644, 0.6771, 0.6522], ["O", 0.8669, 0.938, 0.7108], ["Si", 0.7613, 0.3944, 0.8345], ["O", 0.3363, 0.2398, 0.87], ["O", 0.9075, 0.5225, 0.7184], ["O", 0.9183, 0.4468, 0.7797], ["O", 0.3626, 0.2557, 0.7391], ["O", 0.7984, 0.6681, 0.6274], ["O", 0.4065, 0.6909, 0.7833], ["O", 0.3784, 0.0053, 0.6717], ["O", 0.5231, 0.6751, 0.9132], ["Si", 0.1809, 0.2084, 0.8614], ["Si", 0.2065, 0.0317, 0.8161], ["O", 0.0776, 0.9445, 0.7936], ["Si", 0.0031, 0.9244, 0.7022], ["O", 0.7597, 0.8788, 0.8859], ["Zr", 0.8889, 0.9787, 0.855], ["Zr", 0.7709, 0.7778, 0.7375], ["N", 0.923, 0.6818, 0.7855], ["Zr", 0.0964, 0.1654, 0.9304], ["O", 0.2293, 0.5807, 0.8975], ["O", 0.1728, 0.3295, 0.96], ["O", 0.8219, 0.8564, 0.7768], ["O", 0.9578, 0.8177, 0.6758], ["O", 0.7049, 0.1562, 0.9194], ["Si", 0.3103, 0.0586, 0.9472], ["O", 0.7558, 0.2344, 0.7514], ["O", 0.5943, 0.6505, 0.6691], ["Si", 0.6909, 0.1345, 0.8332], ["Si", 0.6661, 0.7163, 0.8948], ["Si", 0.207, 0.4112, 0.7143], ["O", 0.5238, 0.5256, 0.9591], ["O", 0.3688, 0.6985, 0.6792], ["O", 0.6597, 0.0638, 0.9715], ["O", 0.8191, 0.1893, 0.627], ["N", 0.8048, 0.2264, 0.6947], ["O", 0.2672, 0.9393, 0.7284], ["Si", 0.4216, 0.6739, 0.7487], ["Zr", 0.3731, 0.1412, 0.7069], ["Si", 0.6607, 0.681, 0.6383], ["N", 0.256, 0.9307, 0.8319], ["O", 0.8512, 0.4534, 0.9108], ["O", 0.3495, 0.4327, 0.7945], ["Si", 0.9747, 0.264, 0.6981], ["Zr", 0.3472, 0.8434, 0.8147], ["Si", 0.6878, 0.2112, 0.72], ["O", 0.366, 0.6312, 0.8353], ["N", 0.0889, 0.4487, 0.6983], ["O", 0.4545, 0.0515, 0.9411], ["O", 0.0018, 0.8389, 0.7315], ["O", 0.2333, 0.3599, 0.6299], ["N", 0.7146, 0.2621, 0.8101], ["O", 0.3596, 0.1906, 0.9679], ["O", 0.5811, 0.6266, 0.8113], ["Zr", 0.1237, 0.8024, 0.7591], ["Zr", 0.3348, 0.5293, 0.8743], ["O", 0.3131, 0.1279, 0.6252], ["O", 0.1455, 0.665, 0.7374], ["Si", 0.909, 0.8153, 0.7978], ["O", 0.68, 0.8241, 0.6256], ["O", 0.0488, 0.1159, 0.8836], ["O", 0.1524, 0.0618, 0.6939], ["O", 0.9975, 0.0364, 0.9599], ["Zr", 0.3846, 0.5519, 0.658], ["O", 0.5338, 0.348, 0.9114], ["Si", 0.7626, 0.4941, 0.7045], ["Zr", 0.434, 0.3263, 0.7755], ["Zr", 0.7956, 0.307, 0.6522], ["Si", 0.5156, 0.6623, 0.9484], ["O", 0.3308, 0.1661, 0.8006], ["O", 0.3005, 0.5207, 0.7385], ["O", 0.1905, 0.3559, 0.8551], ["O", 0.8166, 0.1039, 0.8435], ["O", 0.1138, 0.6887, 0.6811], ["O", 0.5512, 0.9892, 0.83], ["Zr", 0.3118, 0.8058, 0.6557], ["Zr", 0.1684, 0.1816, 0.6543], ["O", 0.116, 0.0911, 0.8361], ["O", 0.6435, 0.3312, 0.7107], ["O", 0.9255, 0.5136, 0.832], ["O", 0.8131, 0.6072, 0.964], ["O", 0.7965, 0.4984, 0.6709], ["O", 0.33, 0.6672, 0.6276], ["Si", 0.6834, 0.6355, 0.8362], ["O", 0.6823, 0.485, 0.838], ["O", 0.7253, 0.6026, 0.7173], ["O", 0.5683, 0.6832, 0.7452], ["O", 0.5204, 0.5434, 0.6242], ["O", 0.3605, 0.6394, 0.9585], ["O", 0.0388, 0.0457, 0.628], ["O", 0.1426, 0.7891, 0.6286], ["O", 0.1506, 0.6793, 0.7978], ["Si", 0.4084, 0.9402, 0.7405], ["O", 0.6028, 0.2549, 0.6332], ["O", 0.4291, 0.8086, 0.7343], ["O", 0.7524, 0.6558, 0.9092], ["O", 0.1997, 0.9086, 0.9609], ["O", 0.6381, 0.3797, 0.7728], ["O", 0.411, 0.2337, 0.669], ["Si", 0.0686, 0.582, 0.7088], ["O", 0.0758, 0.2556, 0.724], ["Zr", 0.1686, 0.4856, 0.9363], ["Si", 0.419, 0.5883, 0.8064], ["Si", 0.3718, 0.2737, 0.9041], ["O", 0.5919, 0.6294, 0.8653], ["O", 0.3055, 0.381, 0.9083], ["Si", 0.4349, 0.1261, 0.6451], ["O", 0.0157, 0.302, 0.916], ["O", 0.0141, 0.2046, 0.6708], ["O", 0.3008, 0.4002, 0.6887], ["O", 0.64, 0.8024, 0.9612], ["O", 0.4507, 0.9879, 0.6272], ["O", 0.3539, 0.9183, 0.7741], ["O", 0.7282, 0.2704, 0.8595], ["Si", 0.7539, 0.3305, 0.7764], ["Si", 0.6193, 0.1443, 0.9477], ["N", 0.8383, 0.7931, 0.8325], ["Zr", 0.7135, 0.4899, 0.9328], ["Si", 0.9827, 0.5827, 0.8], ["O", 0.944, 0.4858, 0.6302], ["N", 0.5228, 0.083, 0.7241], ["O", 0.0515, 0.5156, 0.9611], ["O", 0.6681, 0.3016, 0.961]]}, "definitions": "The barrier for holes is the channel's valence edge less the insulator's, and that for electrons is the insulator's conduction edge less the channel's. By our own rule, the glass's valence edge passes over one filled level for every 20 anions, which in oxides usually puts it 0.2 to 0.7 eV under the highest, and with nitrogen can put it further. Its conduction edge passes over up to as many empty levels that are spread over fewer than ten atoms.", "run_times": ["r²SCAN and HSE06 on the channel's crystal (4 atoms): 11 s on 16 vCPUs (Intel Xeon).", "melt, quench and vibrations of the glass with PET-MAD, 6 runs (110 atoms): 1,999 to 2,077 s each on 4 vCPUs (AMD EPYC).", "r²SCAN relaxation of the glass in the DFT code, 6 runs (110 atoms): 209 to 580 s each on 16 vCPUs (Intel Xeon).", "levels of the glass in the DFT code, once with HSE06 and twice with dielectric-dependent PBE0, 6 runs (110 atoms): 206 to 447 s each on 16 vCPUs (AMD EPYC, Intel Xeon).", "melt and quench of the insulator on the channel with PET-MAD, 10 runs (293 atoms): 727 to 2,037 s each on 16 vCPUs (AMD EPYC, Intel Xeon).", "r²SCAN relaxation of the stack in the DFT code, 10 runs (383 atoms): 413 to 1,326 s each on 16 vCPUs (AMD EPYC, Intel Xeon)."]}